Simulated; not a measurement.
{"formula": "NaGe3P3", "space_group": "Pmc2_1", "property": "band gap", "method": {"name": "HSE06, without phonons or spin–orbit coupling, but for the values that name the coupling", "program": "dft", "known_error": "In our tests on 150 semiconductors to which it gave 1 to 4 eV, HSE06 missed the measured gap by 0.3 eV on average, and was up to about 1 eV too narrow in ionic ones."}, "notes": ["HSE06's band edges were sought on its k-mesh, at points where the ground state's bands lie at or near their edges, and where its own levels pointed to a narrower gap. So a place that symmetry doesn't fix is usually taken from those bands, and is only rough.", "Coordinates of k are in the reciprocal axes of the conventional cell."], "values": {"band_gap_eV": 1.8, "gap_type": "indirect", "valence_top_at": "near k = (0, 0, 0.44)", "conduction_bottom_at": "zone-boundary point k = (0.5, 0, 0)", "least_direct_gap_eV": 2.07, "least_direct_gap_at": "near k = (0, 0, 0.44)", "band_gap_with_spin_orbit_eV": 1.8}, "structure": {"cell": {"a": 3.63, "b": 8.412, "c": 10.444}, "sites": [["Na", "2a", 0, 0.1345, 0], ["Ge", "2a", 0, 0.2053, 0.2854], ["Ge", "2a", 0, 0.502, 0.8508], ["Ge", "2b", 0.5, 0.317, 0.5853], ["P", "2a", 0, 0.2725, 0.7209], ["P", "2b", 0.5, 0.129, 0.4226], ["P", "2b", 0.5, 0.434, 0.9875]], "relaxed_in": "r²SCAN", "starting_structure": "a measured one from the Crystallography Open Database"}, "measured": ["The measured optical gap is 2.06 eV, at an unstated temperature, by diffuse reflectance, taken here to be of the form with space group Pmc2_1 (Feng et al., Dalton Transactions, 2012).", "A measured optical gap includes the effect of vibrations, which usually narrow it, by as much as 1 eV in the widest gaps. The exciton's binding lowers it too, and only some calculations include that. It can lie above a calculated one where the gap is indirect or forbidden, or where it is read from a Tauc plot, which depends on the kind of transition that is assumed."], "ground_state": {"method": "r²SCAN", "program": "dft", "energy_above_hull_meV_per_atom": 0, "band_gap_eV": 1.39, "magnetic_order": "none"}, "notes_on_the_results": {"notes": ["Spin–orbit coupling doesn't change the gap in r²SCAN on this structure, and so is taken not to change HSE06's."]}, "run_times": {"this_property": ["HSE06 single point with band energies (14 atoms, 48 k-points, bands at 2 k-points): 24 s on 16 vCPUs (AMD EPYC).", "r²SCAN+SOC single point with band energies (14 atoms, 32 k-points, with a search for the band edges over many further k-points): 78 s on 16 vCPUs (Intel Xeon).", "Together these used 27 vCPU-minutes.", "Of these, the runs added for a study of the band edges with spin–orbit coupling (methods run: r²SCAN+SOC) used 21 vCPU-minutes.", "A calculation may also rest on runs that weren't added for it."]}}